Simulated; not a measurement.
{"formula": "Cs2Al2Si3O10", "space_group": "Fdd2", "property": "electronic permittivity and Born charges", "method": {"name": "HSE06 perturbation theory, with the ions held, on the structure from r²SCAN", "program": "dft", "known_error": "In our tests of HSE06 on 19 crystals without moments, the electronic permittivity was typically 2% from the measured one, and at worst 35% too low."}, "notes": ["The indices and the reflectance, at normal incidence, hold well below the gap and above the vibrations, and the polarisability is by Clausius and Mossotti's relation. A single permittivity is a mean over directions, and the single index and the reflectance follow from the mean electronic permittivity. The principal indices are listed lowest first, and the birefringence is their spread.", "Tensors have x along a and y in the plane of a and b, and a Born tensor is that of the atom at its site's listed position, with a row for each direction of the field. An element's sites are numbered in the structure's order.", "The structure's stability wasn't tested in HSE06.", "The remaining notes are on the crystal's structure and ground state.", "The gap in r²SCAN is typically 20 to 30% too narrow, by our tests."], "values": {"electronic_permittivity": 2.35, "refractive_index": 1.53, "principal_refractive_indices": [1.528, 1.529, 1.545], "birefringence": 0.017, "reflectance_below_the_gap": 0.044, "electronic_polarisability_Å3_per_formula_unit": 20.7, "electronic_permittivity_tensor": [[2.33, 0, 0], [0, 2.34, 0], [0, 0, 2.39]], "born_charges_e": [{"site": "Cs", "mean": 1.33, "tensor": [[1.34, 0.01, 0], [0.01, 1.33, 0.02], [-0.01, 0.02, 1.31]]}, {"site": "Al", "mean": 2.65, "tensor": [[2.48, 0.4, -0.03], [0.19, 2.78, 0.04], [0.11, -0.01, 2.7]]}, {"site": "Si1", "mean": 3.12, "tensor": [[2.91, -0.1, 0], [0.05, 2.84, 0], [0, 0, 3.59]]}, {"site": "Si2", "mean": 3.01, "tensor": [[3.12, -0.14, 0.03], [-0.38, 2.86, 0], [0.05, 0.14, 3.06]]}, {"site": "O1", "mean": -1.71, "tensor": [[-1.28, -0.3, 0.26], [-0.28, -1.73, 0.37], [0.26, 0.48, -2.13]]}, {"site": "O2", "mean": -1.69, "tensor": [[-2.02, -0.27, 0.44], [-0.2, -1.45, 0.19], [0.51, 0.21, -1.6]]}, {"site": "O3", "mean": -1.74, "tensor": [[-1.71, 0.28, -0.61], [0.32, -1.22, 0.27], [-0.67, 0.23, -2.3]]}, {"site": "O4", "mean": -1.73, "tensor": [[-1.93, -0.53, -0.08], [-0.51, -1.9, -0.05], [-0.06, -0.04, -1.36]]}, {"site": "O5", "mean": -1.67, "tensor": [[-1.46, 0.08, 0.13], [0.17, -2.09, -0.41], [0.14, -0.48, -1.47]]}]}, "structure": {"cell": {"a": 17.916, "b": 19.001, "c": 6.565}, "sites": [["Cs", "16b", 0.0447, 0.1932, 0], ["Al", "16b", 0.0442, 0.0892, 0.494], ["Si", "8a", 0, 0, 0.8777], ["Si", "16b", 0.0965, 0.4608, 0.7532], ["O", "16b", 0.0455, 0.0564, 0.7432], ["O", "16b", 0.0471, 0.4132, 0.9041], ["O", "16b", 0.0595, 0.4579, 0.5229], ["O", "16b", 0.0702, 0.1781, 0.4876], ["O", "16b", 0.1027, 0.0414, 0.3305]], "relaxed_in": "r²SCAN", "starting_structure": "a calculated one from the Materials Project"}, "ground_state": {"method": "r²SCAN", "program": "dft", "energy_above_hull_meV_per_atom": 13, "magnetic_order": "none"}, "run_times": {"this_property": ["HSE06 single point (34 atoms, 12 k-points): 29 s on 16 vCPUs (AMD EPYC).", "HSE06 DFPT permittivity and Born charges with their ground state (34 atoms, 12 k-points, further k-points of its own for the field's response): 1.9 min on 32 vCPUs (Intel Xeon).", "Together these used 70 vCPU-minutes."]}}